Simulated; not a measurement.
{"formula": "PrSmO2Cl2", "space_group": "P4mm", "property": "band gap", "method": {"name": "HSE06, without phonons or spin–orbit coupling", "program": "our DFT code"}, "notes": ["Real 4f levels can lie within the gap, and absorb light below it.", "The remaining notes are on the crystal's structure and ground state.", "Pr and Sm are calculated as trivalent, with their 4f electrons held in the core, so those moments and levels are left out. Their PAW files are pslibrary's, regenerated with an added f projector that was set by agreement with VASP."], "structure": {"cell": {"a": 4.038, "c": 6.799}, "sites": [["Pr", "1a", 0, 0, 0], ["Sm", "1b", 0.5, 0.5, 0.3468], ["O", "2c", 0.5, 0, 0.1809], ["Cl", "1a", 0, 0, 0.5463], ["Cl", "1b", 0.5, 0.5, 0.8029]], "relaxed_in": "r²SCAN", "starting_structure": "a calculated one from the Open Quantum Materials Database"}, "values": {"band_gap_eV": 6.06, "gap_type": "direct", "valence_top_at": "Γ", "conduction_bottom_at": "Γ", "least_direct_gap_eV": 6.06}, "ground_state": {"method": "r²SCAN", "program": "our DFT code", "energy_above_hull_meV_per_atom": 4, "band_gap_eV": 5.2, "magnetic_order_without_4f_moments": "none"}, "notes_on_the_results": {"notes": ["The remaining notes are on the crystal's structure and ground state.", "Pr's filled 4f level can really lie above the anions' bands, and narrow the gap greatly. Pr₂O₃'s measured optical gap is 3.9 eV (quoted by Boust et al., arXiv:2110.00400), while in our test HSE06 gave 5.3 with Pr's 4f shell frozen. Sm's empty 4f level may really lie below the conduction band, and narrow the gap."], "on_the_method": {"known_error": "In our tests on 19 crystals other than halides to which it gave over 6 eV, HSE06 missed the measured gap, mostly an edge of absorption, by 0.65 eV on average, and was usually too narrow."}}, "run_times": {"this_property": ["Our DFT code, HSE06 single point with band energies (6 atoms, 75 k-points, bands at 8 k-points): 43 s on 16 vCPUs (Intel Xeon)."]}}